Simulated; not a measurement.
{"formula": "HgPdS2", "space_group": "C2/c", "property": "effective masses", "method": {"name": "r²SCAN+rVV10 without spin–orbit coupling or phonons, as the bare bands' conductivity masses, averaged over each edge's carriers at 300 K", "program": "The DFT code and BoltzTraP2 26.3.1", "known_error": "In our tests against HSE06 with spin–orbit coupling, r²SCAN's mean masses were 8% off for the electrons of 12 semiconductors and 13% off for the holes of nine, which were mostly too light."}, "notes": ["A carrier's mass is the harmonic mean over directions.", "The distance to the next band is the least at one k-point, among the states within 0.1 eV of the edge.", "Coordinates of k are in the reciprocal axes of the conventional cell.", "The remaining notes are on the crystal's structure and ground state.", "The gap in r²SCAN+rVV10 is typically 20 to 30% too narrow, by our tests."], "caution": "Some of these results are doubtful; see the notes after them.", "values": {"electron_mass_mₑ": 0.37, "electron_masses_by_direction_mₑ": {"at 2° from [101]": 0.24, "along b": 0.38, "at 2° from [10−1]": 0.75}, "electron_mass_within_layers_mₑ": 0.37, "electron_density_of_states_mass_mₑ": 0.63, "effective_density_of_conduction_states_at_300_K_per_cm3": 1.3e+19, "conduction_bottom_at": "near k = (0.27, 1, 0.28)", "distance_to_the_next_conduction_band_eV": 0.58, "hole_mass_mₑ": 1.6, "hole_masses_by_direction_mₑ": {"along b": 1.3, "at 6° from [101]": 1.5, "at 10° from [10−1]": 2.3}, "hole_mass_within_layers_mₑ": 1.8, "hole_density_of_states_mass_mₑ": 2.4, "effective_density_of_valence_states_at_300_K_per_cm3": 9.2e+19, "valence_top_at": "zone-boundary point k = (0, 1, 0)", "distance_to_the_next_valence_band_eV": 0.07}, "structure": {"cell": {"a": 5.58, "b": 11.936, "c": 5.942, "beta": 106.15}, "sites": [["Hg", "4e", 0, 0.1097, 0.25], ["Pd", "4e", 0, 0.7501, 0.25], ["S", "8f", 0.2562, 0.1172, 0.993]], "relaxed_in": "r²SCAN+rVV10", "starting_structure": "a calculated one from the Alexandria database"}, "ground_state": {"method": "r²SCAN+rVV10", "program": "dft", "energy_above_hull_meV_per_atom": 66, "magnetic_order": "none"}, "notes_on_the_results": {"notes": ["HSE06 puts the valence top near k = (0.3, 0, −0.38), so the holes' masses may differ from these."]}, "run_times": {"this_property": ["r²SCAN+rVV10 single point with band energies, 5 runs (8 atoms, 48 k-points): from 4 s (bands at 94 k-points) to 33 s (bands at 293 k-points) on 16 vCPUs, summing to 61 s.", "r²SCAN+rVV10 single point with band energies (8 atoms, 48 k-points, bands at 1 k-point): 7 s on 4 vCPUs (AMD EPYC).", "BoltzTraP2, band interpolation and Boltzmann transport (8 atoms, 5 bands, 598 irreducible k-points): 7 s on 4 vCPUs (AMD EPYC).", "Together these used 17 vCPU-minutes."]}}